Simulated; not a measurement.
{"formula": "Gd7CoI12", "space_group": "P1", "property": "band gap and magnetic moments under pressure", "method": {"name": "r²SCAN+rVV10, from cells of slightly less and more volume with the shape and atoms relaxed, at 0 K", "program": "dft", "known_error": "In our tests of r²SCAN on nine mostly stiff crystals without moments, the gap's dE/d ln V was on average 1.0 eV from the measured one and its dE/dP 7 meV per GPa, though a soft crystal's error per GPa can be many times that, and those tests say nothing of a magnet's slopes."}, "notes": ["The slopes leave out spin–orbit coupling, which can change them.", "The remaining notes are on the crystal's structure and ground state.", "Without a U, the gap in r²SCAN+rVV10 of a compound with moments on an open d shell can be several times too narrow.", "r²SCAN+rVV10 can choose the wrong magnetic order, or give one to a crystal that really has none."], "caution": "Some of these results are doubtful; see the notes after them.", "structure": {"cell": {"a": 9.592, "b": 9.616, "c": 9.651, "alpha": 107.54, "beta": 107.38, "gamma": 107.6}, "sites": [["Gd", "1a", 0, 0, 0], ["Gd", "1a", 0.0603, 0.6032, 0.202], ["Gd", "1a", 0.1342, 0.3341, 0.4107], ["Gd", "1a", 0.3268, 0.3993, 0.1318], ["Gd", "1a", 0.5565, 0.828, 0.6244], ["Gd", "1a", 0.7354, 0.2028, 0.0707], ["Gd", "1a", 0.9232, 0.2623, 0.7938], ["Co", "1a", 0.0328, 0.3027, 0.1059], ["I", "1a", 0.109, 0.9843, 0.3324], ["I", "1a", 0.1958, 0.6987, 0.5765], ["I", "1a", 0.2621, 0.3836, 0.7874], ["I", "1a", 0.353, 0.0726, 0.0299], ["I", "1a", 0.4269, 0.7766, 0.266], ["I", "1a", 0.5071, 0.4673, 0.4968], ["I", "1a", 0.5535, 0.1604, 0.7125], ["I", "1a", 0.6401, 0.8277, 0.957], ["I", "1a", 0.7121, 0.5322, 0.179], ["I", "1a", 0.799, 0.2273, 0.4204], ["I", "1a", 0.8906, 0.9078, 0.6265], ["I", "1a", 0.9598, 0.6218, 0.8725]], "relaxed_in": "r²SCAN+rVV10", "starting_structure": "a calculated one from the Open Quantum Materials Database"}, "values": {"gap_slope_with_pressure_meV_per_GPa": 0.5, "gap_slope_with_log_volume_eV": -0.01, "least_direct_gap_slope_with_log_volume_eV": 1.45, "log_moment_slope_with_log_volume": 0.03, "hydrostatic_bulk_modulus_GPa": 23.8}, "ground_state": {"method": "r²SCAN+rVV10", "program": "dft", "energy_above_hull_meV_per_atom": 9, "band_gap_eV": 0.11, "band_gap_with_spin_orbit_eV": 0.1, "magnetic_order": "ferrimagnetic"}, "notes_on_the_results": {"notes": ["With 1% less and more volume (steps of 0.01 in ln V), and the shape and atoms relaxed, in the same magnetic order, the pressure changes by +0.25 and −0.23 GPa, which is a bulk modulus of 23.8 GPa. Each 1% of volume changes a by 0.33%, b by 0.34% and c by 0.33%, and the angles too.", "The r²SCAN+rVV10 gap changes by 0 meV when squeezed and by 0 meV when stretched, so dE/d ln V is −0.01 eV and dE/dP is 0.5 meV per GPa.", "The least direct gap changes by −16 meV when squeezed and by +13 meV when stretched, so its dE/d ln V is 1.45 eV and its dE/dP is −61.2 meV per GPa.", "The integral of the spin density's size, which is 2.68 μB per atom, changes by −0.03% when squeezed and by +0.03% when stretched, so d ln m/d ln V is 0.03. The net moment changes by −0.001 and +0.001 μB per formula unit.", "A slope of under 1 eV in the volume is within the method's error, so even its sign is unsure.", "The remaining notes are on the crystal's structure and ground state.", "The crystal's relaxation began in space group R-3 with 20 atoms in the primitive cell, and didn't keep that symmetry.", "The ground state's band edges weren't searched for again with spin–orbit coupling, so its gap with that may be too wide."]}, "run_times": {"this_property": ["r²SCAN+rVV10 relaxation in a fixed cell, 11 runs (20 atoms, 4×4×4 k-mesh, spin-polarised): from 2.1 min (1 step) to 19 min (6 steps) on 16 vCPUs, summing to 90 min.", "r²SCAN+rVV10 single point with band energies, 3 runs (20 atoms, 4×4×4 k-mesh, bands at 125 k-points, spin-polarised): 6.6 to 8.9 min each on 16 vCPUs (Intel Xeon), summing to 24 min.", "Together these used 30 vCPU-hours."]}}